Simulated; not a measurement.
{"formula": "SrPd2F8", "space_group": "C2/m", "property": "lattice thermal conductivity", "of": {"temperature_K": 300}, "method": {"name": "harmonic phonons by finite displacements in r²SCAN", "program": "Our DFT code for the forces and phonopy 4.13 for the interpolation, with our own scripts for the force constants and sums", "known_error": "In our tests of r²SCAN, 11 of 136 crystals with a measured structure had an imaginary mode, and in 7 crystals whose lowest mode was at 20i to 73i cm⁻¹, VASP's lay within 9 cm⁻¹ of it."}, "notes": ["Its magnetic state has less symmetry than its space group, as has any distortion that comes with it, which can split modes, and where it makes two kinds of one named point, the softer is listed.", "Wavevectors q are in the reciprocal axes of the conventional cell.", "The remaining notes are on the crystal's structure and ground state.", "r²SCAN can choose the wrong magnetic order, or give one to a crystal that really has none."], "caution": "Some of these results are doubtful; see the notes after them.", "structure": {"cell": {"a": 9.781, "b": 7.66, "c": 4.47, "beta": 97.59}, "sites": [["Sr", "2a", 0, 0, 0], ["Pd", "4i", 0.3818, 0, 0.7285], ["F", "4i", 0.1836, 0, 0.696], ["F", "4i", 0.4097, 0, 0.2351], ["F", "8j", 0.1159, 0.2487, 0.2634]], "relaxed_in": "r²SCAN", "starting_structure": "a calculated one from the Alexandria database"}, "values": {"conductivity_W_per_m_K": null}, "ground_state": {"method": "r²SCAN", "program": "our DFT code", "energy_above_hull_meV_per_atom": 89, "magnetic_order": "antiferromagnetic"}, "notes_on_the_results": {"notes": ["No conductivity was calculated, since the Boltzmann equation needs every phonon to be real.", "There are imaginary modes at 3 of the 8 wavevectors that were calculated. The lowest calculated mode is 37i cm⁻¹ at the zone-boundary point q = (1, 0, 0). It has 40% of its kinetic energy on Pd, 30% on Sr and 29% on F. Sr moves furthest. So the crystal would distort at 0 K, unless zero-point motion prevents it. Heat can make such a structure stable, which harmonic phonons can't show.", "The remaining notes are on the crystal's structure and ground state.", "Without a U, the gap in r²SCAN of a compound with moments on an open d shell can be several times too narrow."]}, "run_times": {"this_property": ["Our DFT code, r²SCAN single point, 163 runs (spin-polarised): from 9 s (22 atoms, 72 k-points) to 86 s (44 atoms, 36 k-points) on 16 vCPUs, summing to 81 min.", "Our DFT code, PBEsol+U single point, 3 runs (22 atoms, spin-polarised): from 8 s (36 k-points) to 20 s (144 k-points) on 16 vCPUs (AMD EPYC), summing to 36 s.", "Our DFT code, PBEsol+U single point, 2 runs (22 atoms, 3×3×3 k-mesh, spin-polarised, light settings): 14 s each on 4 vCPUs (AMD EPYC).", "Our DFT code, PBEsol+U search for the lowest filling of the orbitals, 2 runs (22 atoms, 8 k-points, spin-polarised, light settings): 11 s each on 4 vCPUs (AMD EPYC).", "Our DFT code, PBEsol+U relaxation (22 atoms, 36 k-points, spin-polarised, 7 steps): 12 s on 16 vCPUs (AMD EPYC).", "Our DFT code, PBEsol+U single point with band energies, 3 runs (22 atoms, 144 k-points, spin-polarised): from 15 s (bands at 15 k-points) to 45 s (bands at 145 k-points) on 16 vCPUs (AMD EPYC), summing to 93 s.", "Our DFT code, PBEsol+U DFPT permittivity and Born charges with their ground state (22 atoms, 45 k-points, further k-points of its own for the field's response, spin-polarised): 64 s on 16 vCPUs (AMD EPYC).", "phonopy, phonon spectrum and thermal properties from given force constants (11 atoms): 4 s on 4 vCPUs (AMD EPYC).", "phonopy, phonon density of states from given force constants (11 atoms): 2 s on 4 vCPUs (AMD EPYC).", "Together these used 23 vCPU-hours."]}}